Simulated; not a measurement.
{"kind": "a ferroelectric domain wall's energy and its barrier to moving", "material": "MgTe", "phase": "wurtzite (P6₃mc), whose non-polar parent has flat hexagonal layers. That phase is assumed, and needn't be the stable one, nor switch in practice", "condition": "a bulk crystal strained across its polar axis, by −3% in both directions, with c relaxed, as in a film", "wall": "180° wall on (31-40), an IDB* with a kink every 3½ cells, whose step moves those kinks", "method": "Plane-wave PAW DFT at 0 K, with no applied field and no zero-point energy, in our DFT code, whose builds are named with the runs below. The main method is r²SCAN+rVV10, on whose forces the structures were relaxed. The periodic cell has 140 sites and two walls, and is 37 Å long. Its first two vectors are the single domain's, and its third was free, under that domain's own stress, so that the energies are enthalpies. The two domains were joined at a plane and relaxed, from 3 starts. The learned potential PET-MAD then relaxed 15 shaken or shifted copies of one wall, and DFT tried 1 of the other forms that it found. The step is a climbing elastic band of 7 images, on which one wall moves by 1.06 Å to its next like place, everywhere at once. PET-MAD relaxed 4 starting paths, and DFT 1 of them, with steps that the potential proposed. All that was done again in r²SCAN and PBEsol, each from its own relaxed crystal. The values in LDA and HSE06 are single points on the main method's structures, stretched to each one's own lattice, which tend to agree better than separate relaxations would. Our DFT code's energies are on a 3×2×1 k-mesh through Γ, where the relaxations had it shifted, at a cutoff of 300 eV. Its search for lower electronic states was on for each of those points, which were closed shells, without spin. A real wall moves far more easily, by small nuclei and with the help of heat.", "numerical_checks": "In a few early wurtzites and PbTiO₃, VASP's wall energies and barriers on the same structures lay within 3% of these. In 19 walls a search three times as wide changed no energy by over 0.1%, and lowered no barrier by over 3.4 mJ/m² (7%). In short cells of 17 wurtzites and PbTiO₃ the RPA's wall energies lay 3 to 14% over r²SCAN's, and its barriers within 9%. In AgI, CuI and CuBr its energies were 25 to 290% higher, and its barriers up to 41%. In nine fluorites its energies lay within 3%, but for the Pbca wall's, which were about 10 mJ/m² (35 to 71%) lower, and its barriers were up to 54% higher. In longer cells GaN's values moved by under 1%, and the energy and barrier of PbTiO₃'s 90° wall by 1.5 and 11%.", "series": ["The 180° wall on (31-40), an IDB* with a kink every 3½ cells, whose step moves those kinks, in bulk MgTe that is strained across its polar axis, changing the biaxial strain"], "lab_check": "No measured barrier or binding energy was found, nor any directly measured wall energy, so those are unchecked. The main method met five of six marks on walls' structure and gap, which were set beforehand. At GaN's (10-10) wall one domain's Ga layers lie 7.5 pm along c from the other's N layers, against a measured 8 ± 1 (7% less), and the wall expands by 4.7 pm, against 0 ± 4, which is the miss (1.7% of the planes' spacing; Labat et al., doi:10.1021/acsnano.5b03857). That plane is lower than (11-20), as is seen. The gap there is unchanged within 0.4%, where luminescence suggests a fall of 0.55% (arXiv:1607.04036). That met its mark only barely, so small changes of a gap shouldn't be trusted. In GaN with 31% Sc, the steps between facing columns are 2% larger for the metals, and 15% smaller for N, than those imaged in a film that its authors modelled at that share (arXiv:2312.08645).", "wall_energy_mJ_per_m2": {"r²SCAN+rVV10": 105.1, "r²SCAN": 94.7, "PBEsol": 92.3, "LDA": 102.7, "HSE06": 91.0}, "barrier_to_one_step_mJ_per_m2": {"r²SCAN+rVV10": 51.9, "r²SCAN": 51.5, "PBEsol": 48.2, "LDA": 51.1, "HSE06": 49.9}, "agreement": "The methods agree on the sign of the wall's energy, and span 13% of the largest value. The methods agree on the sign of the barrier, and span 7% of the largest value.", "frame": "The wall lies in the xy plane, with the domain A above it and B below, and a step moves it upwards, so that B grows. From the non-polar parent, A's cations are shifted against its anions towards +x, and B's towards −x, and at a 90° wall both towards +z as well. A row is a line of atoms along x.", "in_r²SCAN+rVV10": {"single_domain": {"lattice_Å": {"a": 4.421, "c": 7.617}, "tensile_stress_GPa": {"a": -2.1, "c": 0.0}, "change_of_polarisation_as_the_wall_passes_by_Berry_phases_µC_per_cm2": 96.2}, "expansion_across_the_wall_pm": 9, "offset_of_A's_cation_lattice_from_B's_along_x_and_y_pm": [151, -1], "rows_across_the_wall": {"columns": "element, height above the wall (Å), shift along x (Å) from the middle of its three anions in the basal plane and the two along c", "rows": ["Mg -8.7 -1.029", "Mg -8.3 -1.028", "Mg -7.6 -1.028", "Mg -7.3 -1.028", "Mg -6.5 -1.033", "Mg -6.2 -1.027", "Mg -5.5 -1.034", "Mg -5.1 -1.031", "Mg -4.4 -1.034", "Mg -4.1 -1.023", "Mg -3.4 -1.025", "Mg -3.0 -1.014", "Mg -2.3 -0.946", "Mg -1.9 -1.014", "Mg -1.2 -0.952", "Mg -0.9 -0.922", "Mg -0.2 -0.937", "Mg 0.2 0.937", "Mg 0.9 0.922", "Mg 1.2 0.952", "Mg 1.9 1.014", "Mg 2.3 0.946", "Mg 3.0 1.013", "Mg 3.4 1.026", "Mg 4.1 1.023", "Mg 4.4 1.034", "Mg 5.1 1.031", "Mg 5.5 1.034", "Mg 6.2 1.026", "Mg 6.5 1.034", "Mg 7.3 1.027", "Mg 7.6 1.029", "Mg 8.3 1.028", "Mg 8.7 1.029"]}, "bonds_and_charges": {"about": "An ion's neighbours are the counter-ions within 1.27 times the mean of its three shortest bonds.", "in_a_domain": {"Mg": {"ions_by_number_of_neighbours": {"4": 2}, "shortest_mean_longest_bond_Å": [2.75, 2.759, 2.78], "least_and_most_Bader_charge": [1.61, 1.61]}, "Te": {"least_and_most_Bader_charge": [-1.61, -1.61]}}, "within_2.9_Å_of_the_wall": {"Mg": {"ions_by_number_of_neighbours": {"4": 10}, "shortest_mean_longest_bond_Å": [2.726, 2.753, 2.79], "least_and_most_Bader_charge": [1.61, 1.61]}, "Te": {"least_and_most_Bader_charge": [-1.61, -1.61]}}, "the_same_at_the_top_of_the_step": {"Mg": {"ions_by_number_of_neighbours": {"3": 1, "4": 10}, "shortest_mean_longest_bond_Å": [2.69, 2.749, 2.82], "least_and_most_Bader_charge": [1.6, 1.61]}, "Te": {"least_and_most_Bader_charge": [-1.62, -1.58]}}}, "step": {"wall's_area_in_the_cell_Å2": 121.4, "images'_energies_meV": [0, 169, 393, 253, 124, 253, 393, 169, 0], "share_of_the_step's_dipole_by_formal_charges": [0.0, 0.09, 0.26, 0.4, 0.5, 0.59, 0.74, 0.91, 1.0], "furthest_move": "Mg, by 1.53 Å", "order": "The cell's 2 moving rows go one after another.", "field_that_would_tilt_every_image_below_the_start_to_first_order_MV_per_cm": 24.0}}, "in_r²SCAN": {"lattice_Å": {"a": 4.439, "c": 7.637}, "tensile_stress_GPa": {"a": -2.1, "c": 0.0}, "change_of_polarisation_as_the_wall_passes_by_Berry_phases_µC_per_cm2": 95.0}, "in_PBEsol": {"lattice_Å": {"a": 4.424, "c": 7.613}, "tensile_stress_GPa": {"a": -1.9, "c": 0.0}, "change_of_polarisation_as_the_wall_passes_by_Berry_phases_µC_per_cm2": 95.7}, "band_edges": {"about": "On the k-mesh, with the potentials lined up in the middles of the domains.", "r²SCAN+rVV10": {"gap_of_a_single_domain_eV": 3.091, "gap_of_the_cell_with_walls_eV": 3.13, "shifts_of_its_valence_and_conduction_edges_eV": [0.0, 0.04]}, "HSE06": {"gap_of_a_single_domain_eV": 3.27, "gap_of_the_cell_with_walls_eV": 3.31, "shifts_of_its_valence_and_conduction_edges_eV": [0.0, 0.04]}}, "structure_in_r²SCAN+rVV10": {"about": "The atoms within 5.5 Å of the plane where the domains were joined, in Å.", "cell": [[7.617, 0.0, 0.0], [0.0, 15.94, 0.0], [-0.001, 9.168, 37.35]], "atoms": ["Te 0.186 -1.346 -5.499", "Mg -0.837 7.869 -5.172", "Te 4.000 7.837 -5.188", "Mg 2.967 10.285 -4.474", "Te 0.187 10.313 -4.429", "Mg -0.829 3.593 -4.111", "Te 4.016 3.551 -4.155", "Mg 2.982 5.982 -3.424", "Te 0.210 6.032 -3.408", "Mg -0.833 -0.720 -3.015", "Te 4.014 -0.755 -3.078", "Mg 2.939 1.686 -2.464", "Te 0.151 1.740 -2.350", "Mg -0.830 10.929 -1.937", "Te 4.017 10.889 -2.001", "Mg 2.936 13.326 -1.381", "Te 0.151 13.383 -1.248", "Mg -0.846 6.689 -0.966", "Te 3.982 6.606 -0.951", "Mg 2.950 9.040 -0.282", "Te 0.165 9.093 -0.174", "Mg 0.690 2.344 0.283", "Te 3.475 2.291 0.175", "Mg 4.486 4.696 0.966", "Te -0.342 4.779 0.950", "Mg 0.704 13.999 1.386", "Te 3.488 13.942 1.253", "Mg 4.470 0.456 1.940", "Te -0.377 0.497 2.004", "Mg 0.701 9.700 2.465", "Te 3.488 9.647 2.351", "Mg 4.473 12.105 3.021", "Te -0.375 12.140 3.082", "Mg 0.658 5.403 3.423", "Te 3.429 5.354 3.407", "Mg 4.469 7.793 4.110", "Te -0.377 7.834 4.153", "Mg 0.673 1.098 4.478", "Te 3.453 1.071 4.432", "Mg 4.476 3.516 5.172", "Te -0.361 3.548 5.185"]}, "run_times": ["r²SCAN+rVV10 relaxation of the unit cell in our DFT code, with starts or steps proposed by the learned potential PET-MAD, and its Berry phases, 2 runs (4 atoms): 52 to 143 s each on 8 vCPUs (Intel Xeon).", "r²SCAN+rVV10 relaxations and elastic bands of a clean wall in our DFT code, with starts or steps proposed by the learned potential PET-MAD (140 atoms): 3,794 s on 16 vCPUs (Intel Xeon).", "r²SCAN+rVV10 single points in our DFT code, with a search for lower electronic states (140 atoms): 230 s on 16 vCPUs (Intel Xeon 6975P-C).", "LDA relaxation of the unit cell in our DFT code, with starts or steps proposed by the learned potential PET-MAD, and its Berry phases, 2 runs (4 atoms): 20 to 26 s each on 8 vCPUs (AMD EPYC).", "LDA single points in our DFT code, with a search for lower electronic states (140 atoms): 93 s on 16 vCPUs (AMD EPYC 9R45).", "HSE06 relaxation of the unit cell in our DFT code, with starts or steps proposed by the learned potential PET-MAD, 2 runs (4 atoms): 28 to 129 s each on 8 vCPUs (AMD EPYC, Intel Xeon).", "HSE06 single points in our DFT code, with a search for lower electronic states (140 atoms): 75 s on one H100.", "r²SCAN relaxation of the unit cell in our DFT code, with starts or steps proposed by the learned potential PET-MAD, and its Berry phases, 2 runs (4 atoms): 20 to 26 s each on 8 vCPUs (AMD EPYC).", "r²SCAN relaxations and elastic bands of a clean wall in our DFT code, with starts or steps proposed by the learned potential PET-MAD (140 atoms): 1,688 s on 16 vCPUs (AMD EPYC).", "r²SCAN single points in our DFT code, with a search for lower electronic states (140 atoms): 156 s on 16 vCPUs (AMD EPYC).", "PBEsol relaxation of the unit cell in our DFT code, with starts or steps proposed by the learned potential PET-MAD, and its Berry phases, 2 runs (4 atoms): 16 to 46 s each on 8 vCPUs (AMD EPYC, Intel Xeon).", "PBEsol relaxations and elastic bands of a clean wall in our DFT code, with starts or steps proposed by the learned potential PET-MAD (140 atoms): 1,534 s on 16 vCPUs (AMD EPYC).", "PBEsol single points in our DFT code, with a search for lower electronic states (140 atoms): 122 s on 16 vCPUs (AMD EPYC)."]}